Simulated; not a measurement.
{"molecule": "Si(NHtBu)", "what": "The cross section and rate for the ionisation of (tert-butylamido)silicon by electrons, with its polarisability, in the gas", "formula": "C4H10NSi", "ligands": {"NHtBu": "tert-butylamido"}, "about": "Each species is calculated as one molecule in vacuum, in its lowest form found. Molecules are chosen to fill series, and some have never been made.", "series": ["The ions of SiX, in the gas", "The ions of SiHₙ(NHtBu), in the gas", "The ions of SiMeₙ(NHtBu), in the gas", "The ions of SiFₙ(NHtBu), in the gas", "The ions of SiClₙ(NHtBu), in the gas"], "method": {"structure": "The lowest form found of the neutral, a doublet, from starts that the learned potential OrbMol-v2 proposed. It was relaxed in ωB97X-D3(BJ), in PySCF.", "cross_section": "The binary-encounter-Bethe (BEB) model of Kim and Rudd (Phys. Rev. A 50, 3954), a formula with no fitted constant, on the binding and kinetic energies of Hartree–Fock orbitals from PySCF 2.15.1. Those are in def2-TZVP. The level with the largest share (96%) of the orbital that ωB97X-D3(BJ)'s ion lacks is moved to ωB97M-V's vertical ionisation energy, as is any that lies above that, and the others keep Hartree–Fock's energies, which are often too deep. The rates depend strongly on those levels, so they're rougher than the peak. It's the total over all the ions that a collision gives, but leaves out excitation followed by autoionisation. Orbitals of like energies are listed together. Atoms beyond Ne have that basis uncontracted, and SBKJC core potentials, after Huo and Kim (Chem. Phys. Lett. 319, 576). Ionisation from those cores is left out.", "on_G₀W₀'s_levels": "The same sum, on ωB97X-D3(BJ)'s orbitals in that basis, with their binding energies from PySCF's G₀W₀ (density-fitted, by analytic continuation), and with no level moved. Each estimates a band of the photoelectron spectrum, without spin–orbit coupling, though beyond about 20 eV a real band often breaks up into satellites. Levels that DFT puts deeper than 40 eV only keep DFT's energies, and are marked so. A level's make-up is Löwdin's, in the free atoms' orbitals. Each spin has levels of its own, which only roughly stand for the ion's multiplets.", "dipole_and_polarisability": "ωB97M-V without its VV10 term, in PySCF, with all electrons in x2c-TZVPPall and diffuse functions. The polarisability is the electronic part alone, from the dipole in small static fields."}, "checks_against_measurements": ["On 13 measured peak cross sections of main-group molecules (etchants, CO2 and halides of Si, Ga, Ge and Sn), BEB on Hartree–Fock's levels is off by a mean of 1.54 Å² (20.6%), and it misses the limits that were set beforehand (20% in values, 50% in their differences, and 85% of those with the right sign). Its mean signed error is -9.8%, and its largest is 3.71 Å². Its differences between related molecules are 38% off, and 10 of the 11 that are clearly not zero have the right sign. On those 13, BEB on G₀W₀'s levels is off by 22.7%, and misses the limits too. On 7 more (alcohols, oxides of nitrogen and C2H2), which are too few to judge, the two are off by 12.5% and 20.6%, or 16.1% and 19.5% with a rough value for SiMe4.", "The rates, and the cross sections away from the peak, aren't checked.", "On 240 measured photoelectron bands up to 20 eV, of 50 small closed-shell molecules with no metal (matched in order), G₀W₀ is off by a mean of 0.24 eV (1.6%) and at most 1.0 eV, which passes the limit of 3% that was set beforehand. On 58 measured first bands of closed shells, many with heavy atoms, G₀W₀ is off by a mean of 0.15 eV (1.3%) and at most 0.5 eV, which passes the limit of 3% that was set beforehand. Radicals' aren't checked.", "On 16 measured polarisabilities (of hydrides, halides, three metallocenes and OsO4), ωB97M-V is off by a mean of 0.31 Å³ (3.6%), which passes the limit of 6% that was set beforehand, as do its trends. It had no case like this one, so this counts as unchecked."], "vertical_ionisation_energy_eV": {"ωB97M-V": 6.22, "PBE0-D3(BJ)": 6.5, "r²SCAN-D4": 6.54, "B2GP-PLYP-D3(BJ)": 6.33, "CCSD(T)": 6.39}, "Hartree–Fock_orbitals_[binding_eV,kinetic_eV,electrons]": [[7.0, 13.3, 1, "moved to the ionisation energy"], [10.0, 17.0, 1], [10.8, 38.8, 2], [11.1, 23.7, 1], [13.0, 33.9, 2], [13.3, 33.0, 2], [14.1, 28.4, 2], [14.3, 33.3, 2], [14.6, 28.0, 2], [15.0, 26.7, 2], [16.0, 26.5, 2], [16.7, 26.8, 2], [17.5, 28.9, 2], [18.3, 31.1, 1], [18.8, 29.4, 1], [20.9, 36.5, 2], [25.6, 34.6, 4], [28.3, 40.5, 2], [32.6, 44.0, 2], [305.7, 435.9, 8], [423.3, 601.9, 2]], "BEB_cross_section_Å²": {"8 eV": 0.62, "10 eV": 1.22, "12 eV": 2.02, "15 eV": 3.56, "20 eV": 7.05, "30 eV": 12.0, "50 eV": 15.9, "70 eV": 16.5, "100 eV": 15.8, "200 eV": 12.3, "500 eV": 7.07, "1000 eV": 4.25}, "its_peak": {"eV": 68, "Å²": 16.5}, "BEB_rate_coefficient_for_Maxwellian_electrons_m³_per_s": {"kT = 2 eV": {"value": 1.5e-15, "with_the_methods'_highest_and_lowest_ionisation_energies": [1.3e-15, 1.5e-15]}, "kT = 3 eV": {"value": 7e-15, "with_the_methods'_highest_and_lowest_ionisation_energies": [6.1e-15, 7e-15]}, "kT = 5 eV": {"value": 3.1e-14, "with_the_methods'_highest_and_lowest_ionisation_energies": [2.9e-14, 3.1e-14]}, "kT = 10 eV": {"value": 1.3e-13, "with_the_methods'_highest_and_lowest_ionisation_energies": [1.3e-13, 1.3e-13]}}, "on_G₀W₀'s_levels": {"G₀W₀_levels_[binding_eV,kinetic_eV,electrons,make-up]": [[6.6, 13.6, 1, "94% Si 3p"], [9.9, 21.0, 1, "50% Si 3s, 26% Si 3p"], [9.9, 39.1, 2, "64% N 2p"], [10.6, 25.5, 1, "41% Si 3s, 23% Si 3p"], [12.2, 34.2, 2, "70% C 2p, 22% H 1s"], [12.5, 33.6, 2, "62% C 2p, 27% H 1s"], [13.4, 29.1, 2, "57% C 2p, 42% H 1s"], [13.4, 33.7, 2, "46% C 2p, 31% H 1s"], [13.8, 28.7, 2, "52% C 2p, 33% H 1s"], [14.2, 27.3, 2, "58% C 2p, 34% H 1s"], [15.0, 26.7, 2, "57% C 2p, 28% H 1s"], [15.5, 27.4, 2, "65% C 2p, 24% H 1s"], [16.2, 29.5, 2, "57% C 2p, 20% H 1s"], [16.9, 30.2, 2, "49% N 2p"], [18.8, 37.2, 2, "24% N 2p, 24% H 1s"], [22.6, 35.4, 4, "47% C 2s, 32% H 1s"], [24.5, 41.5, 2, "37% C 2s, 20% H 1s"], [27.8, 44.4, 2, "38% N 2s, 30% C 2s"], [279.8, 435.5, 8, "99% C 1s", "DFT's"], [392.2, 601.3, 2, "100% N 1s", "DFT's"]], "BEB_cross_section_Å²": {"8 eV": 0.417, "10 eV": 0.971, "12 eV": 1.89, "15 eV": 3.84, "20 eV": 7.89, "30 eV": 13.4, "50 eV": 17.5, "70 eV": 18.1, "100 eV": 17.3, "200 eV": 13.3, "500 eV": 7.64, "1000 eV": 4.59}, "its_peak": {"eV": 67, "Å²": 18.1}, "BEB_rate_coefficient_for_Maxwellian_electrons_m³_per_s": {"kT = 2 eV": 1.3e-15, "kT = 3 eV": 6.7e-15, "kT = 5 eV": 3.2e-14, "kT = 10 eV": 1.4e-13}, "agreement": "Its first level, at 6.60 eV, is 6% above ωB97M-V's vertical ionisation energy. Its peak is 10% above that on Hartree–Fock's levels, and its rate at kT = 3 eV is 4% below theirs."}, "in_ωB97M-V": {"dipole_moment_D": 2.36, "mean_polarisability_Å³": 14.5}, "atoms_in_ωB97X-D3(BJ)_Å": "Si 0.000 0.000 0.000; C 1.700 -0.509 3.478; C 1.105 -1.345 2.337; C 2.210 -1.776 1.374; C 0.393 -2.580 2.905; N 0.111 -0.519 1.618; H 2.210 0.381 3.077; H 0.909 -0.169 4.168; H 2.427 -1.098 4.060; H 2.726 -0.903 0.945; H 1.801 -2.368 0.540; H 2.951 -2.391 1.907; H -0.424 -2.283 3.583; H 1.093 -3.210 3.476; H -0.040 -3.183 2.092; H -0.630 -0.228 2.247", "run_times": ["ωB97X-D3(BJ) relaxations of a neutral species, with its vibrations, and its single points in four functionals and with spin–orbit coupling, and its ions at that structure, its Hartree–Fock orbitals and its dipole in small fields, in PySCF (16 atoms): 1,512 s on 8 vCPUs (Intel Xeon).", "ωB97X-D3(BJ) single points of a neutral and its cation, with the neutral's Hartree–Fock orbitals and G0W0 levels, in PySCF (16 atoms): 155 s on 4 vCPUs (AMD EPYC)."]}